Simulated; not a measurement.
{"property": "binding of a point defect to a dislocation", "host": "SiC", "host_structure": "zinc-blende", "dislocation": "30° Shockley partial", "burgers_vector": "1/6⟨112⟩, 1.78 Å long", "line": "⟨110⟩", "glide_plane": "{111}", "core": "C core", "form": "glide set, with its core atoms paired along the line", "defect": "Ge in place of Si", "series": ["Substitutes for Si, and its vacancy, at the 30° Shockley partial (C core) in 3C-SiC, by defect", "Ge in place of Si at the dislocations of 3C-SiC, by dislocation"], "definition": "The defect's energy in the perfect crystal less that at its best place found at the core, each over the same cell without it, so that a positive value means attraction. The defect is defined by the atoms added and removed, and may take any shape. The main value has the Fermi level at the middle of each method's own gap, and on each side the charge that HSE06 makes stable there, among those found. The cores' own bands keep their filling.", "cell": "A periodic cell of 576 atoms, 12.3 Å long along the line, has two straight dislocations of opposite sign, joined by a ribbon of intrinsic stacking fault. Each lies 15 Å from the nearest other, and the cell was strained to cancel its mean stress, except along the line. The two cores are chemically unlike. One dislocation takes the defect.", "method": "Plane-wave PAW DFT in our DFT code, at 0 K, with no vibrations or spin–orbit coupling. Every run has a cutoff of 330 eV (the middle of its fade, and below the program's default for many elements) and Gaussian smearing of 0.01 eV. r²SCAN relaxed the structures, at its own lattice. The values in HSE06 and a dielectric-dependent r²SCAN hybrid (15.3% exact exchange, which is 1/ε∞ in r²SCAN) are single points on those. Each supercell's energy follows our DFT code's search for lower electronic states, magnetic ones included. The reference is a perfect supercell of 576 atoms with the same length along the line. Forces are under 0.02 eV/Å, at the k-point (¼, ¼, ¼). Charged cells have Kumagai and Oba's correction, with r²SCAN's static permittivity (a mean of 9.8), and the two cells are aligned by the potential at the atoms farthest from the cores. A charge counts only where our own test finds its carriers bound to the defect, and not spread through the cell or along a core. A carrier that only a hybrid's own relaxation would trap is missed.", "search": "At the core the learned potential PET-MAD made 67 relaxations, from unlike sites and from random leaps. At each charge of the main search another learned potential relaxed 47 starts. DFT relaxed 22 structures: the lowest of those and some sites picked for their strain or bonding, and at other charges its own lowest and some with a bond opened. The perfect crystal was searched likewise, with 3 in DFT.", "known_errors": "This kind of calculation missed its small check against measurements. In Si, r²SCAN binds neutral O 44% and neutral B 90% more strongly than measured, and neutral Au 53% more weakly, though measurements average over sites. A weaker check of sites, mostly against images of nitride alloys, passed with 9 of 10: in eight cases in GaN, AlN and diamond (four from one experiment) r²SCAN puts the solute on the observed side of the core, as its size alone would, and in GaN it picks the dislocation that gathers more Al, but not the one that gathers more Mg. Binding energies in other hosts, and the charge levels, are unchecked. In 15 repeats, a cell with 1.8 times the atoms changed r²SCAN's binding by 0.025 eV (3%) on average, and by up to 0.08 eV (20%) for a charged dopant in GaAs. In 5, a longer line changed it by 0.016 eV (1%) on average. In 29 random cases, two searches from different seeds, one twice as wide and neither with exchanges of atoms, gave main values within 0.05 eV in 25. For a vacancy and an interstitial in SiC they differed by 0.6 and 0.7 eV (19 and 66%). In 6 cases the energy at some charge differed by over 0.1 eV, so the other charges and the levels are less sure. On 67 bindings in 14 semiconductors, r²SCAN in VASP differed by 0.024 eV (2%) on average, and at most by 0.18 eV (43%), for Cu in InP. That leaves out five in which VASP ended in another spin state, and those in which it gave no value. In 58 tests of r²SCAN, PBEsol and RPBE on small cells, these settings gave forces within 0.5% of those at 600 eV with the default cores.", "charge": {"at_the_core": 0, "in_the_perfect_crystal": 0}, "binding_energy_eV": {"r²SCAN": 0.26, "HSE06": 0.26, "dielectric-dependent r²SCAN hybrid": 0.25}, "agreement": "All find attraction. They span 0.01 eV, or 4% of their mean size.", "by_charge": {"+2": {"r²SCAN at the core": "changes the other dislocation's bonds, probably by passing carriers to it", "r²SCAN in the perfect crystal": "leaves holes in a band"}, "0": {"r²SCAN at the core": "4 C at 1.98–2.02 Å, 0.0 μB", "r²SCAN in the perfect crystal": "4 C at 1.96 Å, 0.0 μB", "binding_eV": {"r²SCAN": 0.26, "HSE06": 0.26}}, "−1": {"r²SCAN at the core": "4 C at 1.86–2.01 Å, 1.0 μB, but not stable while the clean core is neutral, so the core itself may hold these carriers", "r²SCAN in the perfect crystal": "not calculated"}, "−2": {"r²SCAN at the core": "4 C at 1.84–2.03 Å, 0.0 μB, but not stable while the clean core is neutral, so the core itself may hold these carriers", "r²SCAN in the perfect crystal": "leaves electrons in a band"}}, "charge_levels": {"about": "Transitions between the charges that count, in eV above the perfect crystal's valence edge, so with no shallow, hydrogen-like ones. HSE06 has only the charges that r²SCAN makes stable, or nearly so, in or near its gap, at the core or in the crystal. The core's are given only within the window in which the clean core stays neutral, as judged by the clean array's bands and by opening a bond to trap two carriers.", "r²SCAN": {"crystal's_gap": 1.72, "in_the_perfect_crystal": "none found", "window": [0.49, 1.72], "at_the_core": "none found", "binding_eV_with_the_Fermi_level_at_the_window's_ends": [0.26, 0.26]}, "HSE06": {"crystal's_gap": 2.23, "in_the_perfect_crystal": "none found", "window": [0.53, 2.23], "at_the_core": "none found", "binding_eV_with_the_Fermi_level_at_the_window's_ends": [0.26, 0.26]}}, "by_place": {"about": "r²SCAN's binding at each unlike place that it relaxed, with the charge 0 there and in the perfect crystal.", "columns": ["x from the core's middle (Å)", "y", "the clean site's volume (% over the crystal's)", "nearest atoms", "binding (eV)"], "rows": [[-1.7, 0.3, 10.6, "4 C at 1.98–2.02 Å", 0.26], [1.4, 0.2, 10.7, "4 C at 1.97–2.03 Å", 0.24], [0.3, 2.7, 6.4, "4 C at 1.93–2.05 Å", 0.21], [-6.4, -7.3, 0.1, "4 C at 1.95–1.96 Å", 0.0, "between the dislocations"], [1.5, 0.2, -0.3, "4 C at 1.90–1.98 Å", -0.03], [0.7, -4.8, -3.4, "4 C at 1.89–1.95 Å", -0.18]]}, "structures_in_r²SCAN": {"about": "Of the main states. Atoms are given in Å from the guest, with z along the line, and at the core y normal to {111}. The crystal's nearest neighbours are 1.89 Å apart. A Löwdin charge depends on its basis, and suits only a comparison of the two places.", "clean_core": {"period_ang": 6.16, "in_6.16_ang_of_line": {"rings_of_3_4_5_or_7_atoms": {"5": 3}, "atoms_without_their_four_usual_neighbours": {"C bonded to 1 C and 3 Si": 2}}, "shortest_and_longest_bonds_ang": {"Si–C": [1.81, 1.98], "C–C": [1.74, 1.74]}, "least_and_greatest_bond_angle_deg": [89, 128]}, "at_the_core": {"ang_from_the_core's_middle": 1.7, "side": "level with its middle", "clean_site's_Voronoi_volume_percent_over_the_crystal's": 10.6, "clean_site's_neighbours": {"C": 4}, "electron's_potential_energy_at_the_clean_site_over_the_far_atoms'_eV": -0.27, "nearest_atoms": "4 C at 1.98–2.02 Å", "ang_off_its_site": 0.03, "host_atoms_that_moved_over_0.3_bonds": 0, "Lowdin_charge_e": 0.85, "moment_added_to_the_cell_muB": 0.0, "atoms": ["Ge 0.00 0.00 0.00", "C -1.10 -0.64 -1.52", "C -0.91 -0.64 1.65", "C 0.18 1.95 0.39", "C 1.60 -0.82 -0.92", "Si -0.76 2.56 -1.15", "Si -0.09 0.01 -2.93", "Si 1.55 -2.60 -0.30", "Si -2.77 0.04 -1.39", "Si -1.05 -2.53 1.50", "C 1.53 -0.78 -2.62", "Si -2.68 0.03 1.69", "C -0.23 -3.17 -0.09", "Si -1.11 -2.53 -1.59", "Si 3.20 -0.01 -0.57", "Si -0.10 0.01 3.26", "Si 2.01 2.48 0.66", "Si -0.75 2.55 1.93", "C 0.14 1.90 -2.68"]}, "in_the_perfect_crystal": {"nearest_atoms": "4 C at 1.96 Å", "ang_off_its_site": 0.0, "host_atoms_that_moved_over_0.3_bonds": 0, "Lowdin_charge_e": 0.88, "moment_added_to_the_cell_muB": 0.0, "relaxation_volume_from_the_cell's_pressure_ang3": 3.0, "atoms": ["Ge 0.00 0.00 0.00", "C 0.92 -0.65 1.60", "C 0.92 -0.65 -1.60", "C -1.84 -0.65 0.00", "C 0.00 1.96 0.00", "Si 0.00 0.00 3.09", "Si 0.00 0.00 -3.09", "Si 1.79 2.53 0.00", "Si -1.79 -2.53 0.00", "Si 0.90 -2.53 1.55", "Si 2.68 0.00 1.55", "Si -0.89 2.53 1.55", "Si -2.68 0.00 1.55", "Si -0.89 2.53 -1.55", "Si 2.68 0.00 -1.55", "Si -2.68 0.00 -1.55", "Si 0.90 -2.53 -1.55"]}}, "run_times": ["r²SCAN relaxation of the host alone in the dipole's cell, with a search for lower electronic states, in our DFT code (576 atoms): 290 s on 16 vCPUs (AMD EPYC).", "a search of a defect's sites and shapes, with the learned potential PET-MAD, 2 runs (576 atoms): 233 to 363 s each on 16 vCPUs (AMD EPYC).", "r²SCAN relaxation of the defect in the dipole's cell, with a search for lower electronic states, in our DFT code, 22 runs (576 atoms): 19 to 37 s each on one H100.", "relaxations with a learned potential, and not DFT, 7 runs (576 atoms): 5 to 10 s each on one shared H100.", "r²SCAN relaxation of the host after the guest has left, in the dipole's cell, with a search for lower electronic states, in our DFT code, 2 runs (576 atoms): 20 to 23 s each on one H100.", "HSE06 single point of the defect in the dipole's cell, with a search for lower electronic states, in our DFT code, 3 runs (576 atoms): 30 to 32 s each on one H100.", "HSE06 single point of the host alone in the dipole's cell, with a search for lower electronic states, in our DFT code (576 atoms): 27 s on one H200.", "r²SCAN relaxation of carriers that the clean core traps, in the dipole's cell, with a search for lower electronic states, in our DFT code, 2 runs (576 atoms): 24 to 25 s each on one H100.", "HSE06 single point of carriers that the clean core traps, in the dipole's cell, with a search for lower electronic states, in our DFT code (576 atoms): 36 s on one H100.", "dielectric-dependent r²SCAN hybrid single point of the defect in the dipole's cell, with a search for lower electronic states, in our DFT code (576 atoms): 40 s on one H100.", "dielectric-dependent r²SCAN hybrid single point of the host alone in the dipole's cell, with a search for lower electronic states, in our DFT code (576 atoms): 38 s on one H200.", "r²SCAN relaxation of the host alone in the perfect supercell, with a search for lower electronic states, in our DFT code (576 atoms): 245 s on 16 vCPUs (AMD EPYC).", "r²SCAN relaxation of the defect in the perfect supercell, with a search for lower electronic states, in our DFT code, 3 runs (576 atoms): 18 to 27 s each on one H100.", "HSE06 single point of the defect in the perfect supercell, with a search for lower electronic states, in our DFT code (576 atoms): 30 s on one H100.", "HSE06 single point of the host alone in the perfect supercell, with a search for lower electronic states, in our DFT code (576 atoms): 29 s on one H200.", "dielectric-dependent r²SCAN hybrid single point of the defect in the perfect supercell, with a search for lower electronic states, in our DFT code (576 atoms): 40 s on one H100.", "dielectric-dependent r²SCAN hybrid single point of the host alone in the perfect supercell, with a search for lower electronic states, in our DFT code (576 atoms): 36 s on one H200."]}